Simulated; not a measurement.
{"reaction": "[In(C₂H₄NO₂)₂(H₂O)₂]⁺ + C₂H₄NO₂⁻ ⇌ [In(C₂H₄NO₂)₃] + 2 H₂O", "what": "Binding of C₂H₄NO₂⁻, to give In(III) with 3 × glycinate, at a net charge of 0", "ligand": {"name": "glycinate", "as_a_neutral_molecule": "C₂H₅NO₂", "SMILES_without_its_movable_protons,_and_with_its_donors_numbered": "[NH2:1]CC([O-:2])=[O:3]"}, "about": "An equilibrium in water at 25 °C and infinite dilution, of the sort that decides what wet etches, cleans and polishes dissolve and keep in solution. A complex here has one central atom, and is given in its lowest form found, with whatever number of bound waters that has. Ions and ligands are crossed to fill series, so many of these species would really precipitate, polymerise or react further, or form too slowly to be seen, and none of that is considered.", "series": ["Binding of C₂H₄NO₂⁻, to give M(III) with 3 × glycinate, at a net charge of 0", "Binding of L, with a charge of −1, to give In(III) with 3 × L, at a net charge of 0", "Binding of C₂H₄NO₂⁻, to give In(III) with n × glycinate, at a net charge of +3 − n"], "method": {"solvent": "There are two models of the water, both inside a continuum. The fuller one gives each solute 12 explicit outer waters, beyond any that are bound to its centre. The other has no outer waters. The continuum has no hydrogen bonds, and hydrates small or highly charged ions too weakly, so without outer waters a reaction that neutralises charge is often too favourable by many powers of ten.", "structures": "The learned potential OrbMol-v2, with a cheap continuum and corrections from DFT, searched the number of bound waters, the donors, the protons' places, the shape and the conformation. The lowest forms were then relaxed in B3LYP-D4 by PySCF, in C-PCM water with SMD's radii, with def2-SVP on H to F, def2-TZVP on heavier atoms (less the main groups' f functions), and diffuse functions on N, chalcogens and halogens. They were ranked by their free energy in ωB97M-V, the main method, less 8 kJ/mol for each bound water, which is our estimate of its gain from outer waters. The lowest was given outer waters, as were any close second and any likely form with one or two more bound waters, which may last only among outer ones. The lowest of those was then taken, by that method and the potential's vibrations, or by DFT's own where those were in doubt. It's used in every method. The model with no outer waters uses the form from which that cluster was begun, which needn't be its own lowest. Except under its clusters, a species is described below as it is with no outer waters.", "outer_waters": "The learned potential searched about 250 arrangements of the outer waters on that form, and B3LYP-D4 relaxed the whole of the likeliest cluster in which the solute keeps its protons and ligands. Its vibrations are from one-sided differences of DFT's forces, less the potential's estimate of their anharmonic error. A solute X has the chemical potential of X(H₂O)₁₂, less that of (H₂O)₁₂ at a twelfth of the liquid's concentration. One minimum so stands for the liquid's many arrangements. Bound waters may come off as it relaxes, which leaves more than 12 outer ones, and those further ones are subtracted at water's own chemical potential. The solute's conformation isn't searched again among the waters, so it may keep an inner hydrogen bond that they would really open. A free ligand, or an ion with only water's ligands, usually has the mean of two or three independent searches. Any CCSD(T) value with outer waters is ωB97M-V's, plus what CCSD(T) changes in the reaction without them, in which each proton is for this counted as H₃O⁺ less H₂O. There is none if a species has another form among the waters.", "free_energies": "All methods share the terms for nuclear motion: a rigid rotor with B3LYP-D4's unscaled harmonic vibrations, from differences of its forces, with Grimme's free-rotor entropy for modes under about 100 cm⁻¹. Small imaginary wavenumbers, which waters' nearly free turns often give, count as real. The terms include the spin's multiplicity and the symmetry number, which for a complex and its clusters is that of its donors on the nearest ideal polyhedron, halved if it's chiral and its ligand isn't. A linear complex has the whole molecule's, if that is larger. Other forms, conformers and orbital degeneracy aren't counted. Solutes are at 1 mol/L, and water is the pure liquid.", "energies": "Final energies are single points by PySCF, in the def2-TZVPD basis with density fitting, in SMD's continuum of water at 25 °C, with SMD18's radii for Br and I and at least 2 Å for each metal. Elements past Kr have def2's scalar-relativistic core potentials, and there is no other relativity, no spin–orbit coupling and no counterpoise correction. The second continuum is C-PCM, with 1.2 times the van der Waals radii (1.32 Å for H, and at least 2.4 Å for metals) and no surface tensions. The values in a vacuum are on the same structures. There most ions with two or more negative charges don't bind their last electrons, which only the basis holds in.", "water": "With outer waters, a water molecule's chemical potential is the step from (H₂O)₁₂ to (H₂O)₁₃, by the means of about 16 searches of each. Without them, it's that of one molecule in the continuum, at 55.34 mol/L.", "properties": "Charges, spins and Wiberg's bond orders are of ωB97M-V's orbitals in SMD, in intrinsic atomic orbitals that are built on the free atoms' Hartree–Fock orbitals. The frontier levels are that calculation's too, where the lowest empty one is often a diffuse state, and the dipole is about the centre of mass.", "tests": "Of 464 species that were searched again with twice the starts, 13 came out over 14 kJ/mol lower with outer waters, which is 2.5 powers of ten in a constant, and 13 as much higher. The largest fall was 25 kJ/mol. Of 925 searches of outer waters on ions that had several, 1 ended over 25 kJ/mol above their middle one, or the lower of two. Such a stray is left out, but wouldn't be noticed in a complex with a ligand, which nearly always has only one. In 189 reactions with no outer waters, ωB97M-V/def2-QZVPPD was 2.9 kJ/mol from the main method on average (4.2% of their free energies' mean size). In 189 reactions with no outer waters, ωB97M-V by Psi4 was 0.9 kJ/mol from the main method on average (1.3% of their free energies' mean size).", "runs": "The runs below include those on rival forms, whose warnings needn't apply to the forms that are used."}, "results": [{"model": "with 12 outer waters", "equation": "[In(C₂H₄NO₂)₂(H₂O)₂]⁺ + C₂H₄NO₂⁻ ⇌ [In(C₂H₄NO₂)₃] + 2 H₂O", "known_error": "Against 553 binding constants that were measured, or follow from measured constants, ωB97M-V's values with 12 outer waters were 2.5 powers of ten off on average (50% of their mean size), with a mean error of +1.8. The other methods' average misses were: PBE0-D3(BJ) 3.3, r²SCAN-D4 2.9, CCSD(T) 2.5 (on 131). Between like-charged cases that differ only in the ion or the ligand, the 2741 changes were off by 67% of their measured mean size, and 92% of the 1754 of a power of ten or more had the right sign. Within one oxidation state, the 2708 changes were off by 67% of their measured mean size, and 92% of the 1736 of a power of ten or more had the right sign. The check of ωB97M-V, whose marks were 2 powers of ten, 50% and 85%, was missed. For the 172 with a ligand that we class, like this one, as binding by two donors, the mean error was +2.3, with a standard deviation of 1.8. For the 47 with this case's charges, the mean error was +0.0, with a standard deviation of 2.1. For the 17 with this ion, the mean error was +0.4, with a standard deviation of 2.4. For the 20 with this ligand, the mean error was +0.5, with a standard deviation of 1.9.", "scatter": "Independent searches of one solute's outer waters scatter by about 6 kJ/mol, which here is a standard deviation of about 1.5 in the value.", "log₁₀ K of binding": {"ωB97M-V": 7.1, "PBE0-D3(BJ)": 6.3, "r²SCAN-D4": 5.2}, "agreement": "The 3 methods agree in sign, and span 1.9, or 27% of ωB97M-V's value. They share the structures and the model of the water, whose errors aren't in that spread."}, {"model": "with no outer waters", "equation": "[In(C₂H₄NO₂)₂(H₂O)₂]⁺ + C₂H₄NO₂⁻ ⇌ [In(C₂H₄NO₂)₃] + 2 H₂O", "known_error": "Against 553 binding constants that were measured, or follow from measured constants, ωB97M-V's values with no outer waters were 9.3 powers of ten off on average (185% of their mean size), with a mean error of +9.3. The other methods' average misses were: PBE0-D3(BJ) 10.0, r²SCAN-D4 10.1, LC-ωPBE-D3(BJ) 10.4, CCSD(T) 9.1 (on 188). Between like-charged cases that differ only in the ion or the ligand, the 2741 changes were off by 121% of their measured mean size, and 93% of the 1754 of a power of ten or more had the right sign. Within one oxidation state, the 2708 changes were off by 120% of their measured mean size, and 93% of the 1736 of a power of ten or more had the right sign. The check of ωB97M-V, whose marks were 2 powers of ten, 50% and 85%, was missed. For the 172 with a ligand that we class, like this one, as binding by two donors, the mean error was +9.8, with a standard deviation of 4.6. For the 47 with this case's charges, the mean error was +7.4, with a standard deviation of 4.2. For the 17 with this ion, the mean error was +11.2, with a standard deviation of 5.1. For the 20 with this ligand, the mean error was +7.0, with a standard deviation of 3.0.", "log₁₀ K of binding": {"ωB97M-V": 14.9, "PBE0-D3(BJ)": 15.5, "r²SCAN-D4": 14.7, "LC-ωPBE-D3(BJ)": 16.2}, "agreement": "The 4 methods agree in sign, and span 1.5, or 10% of ωB97M-V's value. They share the structures and the model of the water, whose errors aren't in that spread.", "in_another_continuum": {"ωB97M-V in C-PCM": 20.5}}], "free_energy's_parts_kJ_per_mol": {"ωB97M-V energy in a vacuum": -565.9, "ωB97M-V SMD solvation": 484.6, "B3LYP-D4 nuclear motion, with spin and symmetry": -3.8, "total with no outer waters": -85.1, "ωB97M-V change to the model with outer waters": 44.4, "total with 12 outer waters": -40.6}, "species": [{"species": "[In(C₂H₄NO₂)₂(H₂O)₂]⁺", "spin": "singlet", "coordination_number": 6, "shape": "octahedral", "opposite_each_other": ["H₂O and carboxyl O of C₂H₄NO₂", "H₂O and carboxyl O of C₂H₄NO₂", "amine N of C₂H₄NO₂ and amine N of C₂H₄NO₂"], "bonds_to_the_centre": [{"donor": "carboxyl O of C₂H₄NO₂", "B3LYP-D4_lengths_Å": [2.176, 2.177], "ωB97M-V_bond_orders": [0.37, 0.37]}, {"donor": "amine N of C₂H₄NO₂", "B3LYP-D4_lengths_Å": [2.236, 2.238], "ωB97M-V_bond_orders": [0.38, 0.38]}, {"donor": "H₂O", "B3LYP-D4_lengths_Å": [2.264, 2.265], "ωB97M-V_bond_orders": [0.28, 0.28]}], "ωB97M-V_charges_e": {"In": 1.59, "C₂H₄NO₂, on average": -0.47, "H₂O, on average": 0.17}, "most_positive_proton": {"on": "O", "ωB97M-V_charge_e": 0.442, "B3LYP-D4_bond_length_Å": 0.973}, "ωB97M-V_levels_eV": {"highest filled": -10.233, "lowest empty": 0.223}, "ωB97M-V_dipole_D": 21.74, "ωB97M-V_SMD_solvation_energy_kJ_per_mol": -498.0, "B3LYP-D4_zero_point_energy_kJ_per_mol": 498.4, "symmetry_number": 1.0, "searched": {"relaxations by the learned potential": 792, "constitutions ranked by DFT": 96, "forms that DFT began to relax": 26}, "other_forms": [{"form": "[In(C₂H₄NO₂)₂(H₂O)₃]⁺", "spin": "singlet", "shape": "capped octahedral", "donors": {"amine N of C₂H₄NO₂": 2, "carboxyl O of C₂H₄NO₂": 2, "H₂O": 3}, "free_energy_above_it_with_no_outer_waters_kJ_per_mol": {"ωB97M-V": 17.8, "PBE0-D3(BJ)": 24.7, "r²SCAN-D4": 16.2, "LC-ωPBE-D3(BJ)": 26.2}}, {"form": "[In(C₂H₄NO₂)(C₂H₅NO₂)(OH)(H₂O)₂]⁺", "spin": "singlet", "shape": "octahedral", "donors": {"amine N of C₂H₄NO₂": 1, "carboxyl O of C₂H₄NO₂": 1, "carboxyl O of C₂H₅NO₂": 1, "H₂O": 2, "OH": 1}, "the_ligands'_movable_protons_are_on": {"amine N": 1}, "free_energy_above_it_with_no_outer_waters_kJ_per_mol": {"ωB97M-V": 19.8, "PBE0-D3(BJ)": 21.2, "r²SCAN-D4": 11.4, "LC-ωPBE-D3(BJ)": 25.1}}], "forms_compared_with_outer_waters": {"about": "Each is from its own search, and as DFT left it. Their free energies are by ωB97M-V and the learned potential's vibrations, and are unsure by about 10 kJ/mol. ", "forms": [{"form": "[In(C₂H₄NO₂)₂(H₂O)₂]⁺", "spin": "singlet", "shape": "octahedral", "donors": {"amine N of C₂H₄NO₂": 2, "carboxyl O of C₂H₄NO₂": 2, "H₂O": 2}, "free_energy_kJ_per_mol": 0}, {"form": "[In(C₂H₄NO₂)₂(H₂O)₃]⁺", "spin": "singlet", "shape": "capped octahedral", "donors": {"amine N of C₂H₄NO₂": 2, "carboxyl O of C₂H₄NO₂": 2, "H₂O": 3}, "free_energy_kJ_per_mol": 5}]}, "its_clusters_with_outer_waters": [{"hydrogen_bonds_given_to_the_outer_waters": 7, "hydrogen_bonds_taken_from_them": 6, "ωB97M-V_charge_on_them_e": 0.18, "B3LYP-D4_bonds_to_the_centre_Å": {"carboxyl O of C₂H₄NO₂": [2.205, 2.214], "amine N of C₂H₄NO₂": [2.233, 2.235], "H₂O": [2.232, 2.239]}, "ωB97M-V_chemical_potential_less_that_with_no_outer_waters_kJ_per_mol": -28.9}]}, {"species": "C₂H₄NO₂⁻", "spin": "singlet", "most_positive_proton": {"on": "N", "ωB97M-V_charge_e": 0.298, "B3LYP-D4_bond_length_Å": 1.021}, "ωB97M-V_most_negative_donor's_charge_e": -0.8, "ωB97M-V_levels_eV": {"highest filled": -9.152, "lowest empty": 1.204}, "ωB97M-V_dipole_D": 8.14, "ωB97M-V_SMD_solvation_energy_kJ_per_mol": -314.9, "B3LYP-D4_zero_point_energy_kJ_per_mol": 174.2, "symmetry_number": 1, "searched": {"relaxations by the learned potential": 132, "constitutions ranked by DFT": 1, "forms that DFT began to relax": 1}, "its_clusters_with_outer_waters": [{"hydrogen_bonds_given_to_the_outer_waters": 0, "hydrogen_bonds_taken_from_them": 6, "ωB97M-V_charge_on_them_e": -0.44, "ωB97M-V_chemical_potential_less_that_with_no_outer_waters_kJ_per_mol": -21.5}, {"hydrogen_bonds_given_to_the_outer_waters": 0, "hydrogen_bonds_taken_from_them": 6, "ωB97M-V_charge_on_them_e": -0.46, "ωB97M-V_chemical_potential_less_that_with_no_outer_waters_kJ_per_mol": -17.7}, {"hydrogen_bonds_given_to_the_outer_waters": 0, "hydrogen_bonds_taken_from_them": 5, "ωB97M-V_charge_on_them_e": -0.42, "ωB97M-V_chemical_potential_less_that_with_no_outer_waters_kJ_per_mol": -10.9}]}, {"species": "[In(C₂H₄NO₂)₃]", "spin": "singlet", "coordination_number": 6, "shape": "distorted octahedral", "opposite_each_other": ["amine N of C₂H₄NO₂ and amine N of C₂H₄NO₂", "amine N of C₂H₄NO₂ and carboxyl O of C₂H₄NO₂", "carboxyl O of C₂H₄NO₂ and carboxyl O of C₂H₄NO₂"], "bonds_to_the_centre": [{"donor": "carboxyl O of C₂H₄NO₂", "B3LYP-D4_lengths_Å": [2.199, 2.2, 2.2], "ωB97M-V_bond_orders": [0.35, 0.36, 0.35]}, {"donor": "amine N of C₂H₄NO₂", "B3LYP-D4_lengths_Å": [2.264, 2.266, 2.276], "ωB97M-V_bond_orders": [0.35, 0.35, 0.34]}], "ωB97M-V_charges_e": {"In": 1.51, "C₂H₄NO₂, on average": -0.5}, "most_positive_proton": {"on": "N", "ωB97M-V_charge_e": 0.348, "B3LYP-D4_bond_length_Å": 1.023}, "ωB97M-V_levels_eV": {"highest filled": -10.08, "lowest empty": 0.46}, "ωB97M-V_dipole_D": 13.56, "ωB97M-V_SMD_solvation_energy_kJ_per_mol": -266.7, "B3LYP-D4_zero_point_energy_kJ_per_mol": 552.7, "symmetry_number": 0.5, "searched": {"relaxations by the learned potential": 352, "constitutions ranked by DFT": 32, "forms that DFT began to relax": 9}, "B3LYP-D4_harmonic_wavenumbers_cm⁻¹": "32 33 44 51 52 59 105 108 114 122 129 141 204 221 240 262 277 301 430 437 442 502 504 508 577 581 583 595 605 611 724 726 727 909 910 911 941 944 945 1074 1074 1076 1077 1081 1082 1161 1162 1164 1315 1316 1316 1350 1350 1353 1382 1384 1387 1428 1428 1433 1580 1582 1584 1638 1640 1646 3077 3078 3079 3140 3141 3141 3478 3480 3481 3545 3549 3549", "B3LYP-D4_atoms_Å": "In 0.000 0.000 0.000; N -0.944 1.803 -0.993; C -2.371 1.877 -0.630; C -2.968 0.522 -0.229; O -2.157 -0.425 0.083; O -4.202 0.417 -0.187; H -0.456 2.665 -0.736; H -0.834 1.699 -2.005; H -2.973 2.299 -1.447; H -2.482 2.536 0.244; N 0.345 -1.325 -1.819; C 1.511 -0.836 -2.576; C 2.488 -0.015 -1.725; O 2.069 0.444 -0.600; O 3.621 0.198 -2.180; H 0.504 -2.279 -1.485; H -0.488 -1.362 -2.412; H 1.160 -0.167 -3.377; H 2.062 -1.662 -3.047; N 0.481 -1.543 1.589; C 1.060 -0.879 2.771; C 0.660 0.596 2.893; O 0.196 1.179 1.847; O 0.838 1.163 3.981; H 1.111 -2.267 1.234; H -0.394 -2.015 1.833; H 0.786 -1.399 3.700; H 2.157 -0.897 2.687", "its_clusters_with_outer_waters": [{"hydrogen_bonds_given_to_the_outer_waters": 6, "hydrogen_bonds_taken_from_them": 6, "ωB97M-V_charge_on_them_e": -0.11, "B3LYP-D4_bonds_to_the_centre_Å": {"carboxyl O of C₂H₄NO₂": [2.225, 2.229, 2.231], "amine N of C₂H₄NO₂": [2.233, 2.246, 2.253]}, "ωB97M-V_chemical_potential_less_that_with_no_outer_waters_kJ_per_mol": -19.3}], "the_first_cluster's_B3LYP-D4_atoms_Å": "In 0.000 0.000 0.000; N -0.941 2.020 -0.334; C -2.276 2.056 0.282; C -2.935 0.680 0.344; O -2.196 -0.346 0.162; O -4.155 0.616 0.598; H -0.346 2.764 0.049; H -1.026 2.143 -1.348; H -2.951 2.742 -0.248; H -2.187 2.410 1.321; N 0.139 -0.611 -2.157; C 1.526 -0.628 -2.642; C 2.556 -0.242 -1.581; O 2.152 0.277 -0.491; O 3.763 -0.448 -1.845; H -0.301 -1.532 -2.281; H -0.437 0.068 -2.671; H 1.653 0.085 -3.472; H 1.791 -1.623 -3.024; N 0.399 -1.853 1.179; C 1.312 -1.540 2.289; C 1.153 -0.107 2.806; O 0.540 0.727 2.039; O 1.641 0.192 3.904; H 0.790 -2.584 0.561; H -0.493 -2.198 1.556; H 1.176 -2.233 3.132; H 2.352 -1.635 1.941; O -2.645 -3.053 -0.060; H -2.621 -2.067 -0.039; H -2.347 -3.284 0.845; O -5.330 -3.355 0.212; H -4.354 -3.420 0.056; H -5.689 -4.247 0.093; O -5.351 -1.045 -1.356; H -5.005 -0.459 -0.651; H -5.486 -1.903 -0.899; O -2.102 -2.733 2.647; H -2.995 -2.306 2.638; H -2.110 -3.346 3.397; O -4.615 -1.593 2.336; H -4.481 -0.818 1.747; H -5.007 -2.266 1.742; O 3.837 -3.267 -2.019; H 3.899 -3.571 -2.937; H 3.922 -2.291 -2.072; O 1.326 -3.764 -0.835; H 2.157 -3.565 -1.321; H 0.591 -3.592 -1.458; O 0.815 3.451 1.724; H 1.730 3.633 1.462; H 0.807 2.495 1.960; O -3.220 -1.188 -3.108; H -3.960 -1.208 -2.451; H -2.579 -1.861 -2.815; O 5.384 -0.365 0.395; H 6.234 -0.731 0.110; H 4.823 -0.372 -0.417; O -1.989 1.257 -3.081; H -2.494 0.404 -3.113; H -2.050 1.621 -3.976; O -1.124 -3.253 -2.262; H -1.672 -3.333 -1.439; H -1.369 -4.001 -2.826"}], "run_times": ["a search by a learned potential (OrbMol-v2, with a cheap continuum), with single points and forces by B3LYP-D4 in C-PCM water in PySCF, 4 runs (31 to 40 atoms): 768 to 2,161 s each on 16 vCPUs (AMD EPYC, Intel Xeon).", "relaxation of the likeliest forms by B3LYP-D4 in C-PCM water, in PySCF, 4 runs (28 to 34 atoms): 848 to 1,359 s each on 16 vCPUs (AMD EPYC, Intel Xeon).", "a search by a learned potential (OrbMol-v2, with a cheap continuum), with single points by B3LYP-D4 in C-PCM water in PySCF, 2 runs (3 to 9 atoms): 18 to 51 s each on 8 vCPUs (AMD EPYC).", "relaxation of the likeliest forms by B3LYP-D4 in C-PCM water, in PySCF, 2 runs (3 to 9 atoms): 17 to 30 s each on 4 vCPUs (AMD EPYC).", "vibrations by B3LYP-D4 in C-PCM water, in PySCF, 2 runs (3 to 9 atoms): 5 to 64 s each on 4 vCPUs (AMD EPYC, Intel Xeon).", "def2-TZVPD single points in PySCF, in four functionals in SMD water, and in ωB97M-V also in C-PCM and a vacuum, 7 runs (3 to 25 atoms): 11 to 1,277 s each on 4 vCPUs (AMD EPYC).", "def2-TZVPD single points in PySCF, in four functionals in SMD water, and in ωB97M-V also in C-PCM and a vacuum, 7 runs (28 to 31 atoms): 693 to 1,388 s each on 8 vCPUs (AMD EPYC).", "vibrations by B3LYP-D4 in C-PCM water, in PySCF, 4 runs (25 to 28 atoms): 929 to 1,462 s each on 16 vCPUs (AMD EPYC, Intel Xeon).", "a search of outer waters by a learned potential (OrbMol-v2, with a cheap continuum), 6 runs (45 to 64 atoms): 724 to 1,662 s each on 32 vCPUs (AMD EPYC).", "relaxation with outer waters by B3LYP-D4 in C-PCM water, in PySCF, 3 runs (61 to 64 atoms): 682 to 3,057 s each on 32 vCPUs (AMD EPYC, Intel Xeon).", "def2-TZVPD single points in PySCF, in three functionals in SMD water, 3 runs (61 to 64 atoms): 1,050 to 1,567 s each on 32 vCPUs (AMD EPYC, Intel Xeon).", "vibrations with outer waters by B3LYP-D4 in C-PCM water, in PySCF, 10 runs (45 to 64 atoms): 1,414 to 3,419 s each on 32 vCPUs (AMD EPYC, Intel Xeon).", "relaxation with outer waters by B3LYP-D4 in C-PCM water, in PySCF, 3 runs (45 atoms): 525 to 1,038 s each on 16 vCPUs (AMD EPYC).", "def2-TZVPD single points in PySCF, in three functionals in SMD water, 3 runs (45 atoms): 602 to 894 s each on 16 vCPUs (AMD EPYC).", "a search for forms with more bound waters by a learned potential (OrbMol-v2, with a cheap continuum), with single points by B3LYP-D4 in C-PCM water in PySCF (31 atoms): 115 s on 8 vCPUs (AMD EPYC)."]}